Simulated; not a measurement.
{"property": "core-level binding energies and their shifts (XPS)", "surface": "dried amorphous SiO₂, with strained, exposed Si and 1.4 free OH per nm²", "species": "hexyne (3-hexyne), after a reaction on the surface. 1 of its C is bonded to 1 Si of the surface; 1 of its C is bonded to 1 O of the surface. It has gone into one of the slab's bonds. Within the slab 1 Si–O bond opened.", "series": ["Core levels of the products of the adsorption of hexyne on amorphous SiO₂, changing how the surface is ended"], "slab": "The slab was cut from a glass that the learned potential PET-MAD-S 1.6 quenched from the melt, and that r²SCAN+rVV10 relaxed to zero stress. Its lower part is held, and the cut bonds there are capped with H or OH. That potential chose which silanols to condense, and annealed the top, and r²SCAN+rVV10 then chose among several forms. Here its cell has 58 O, 29 Si, 18 H and 6 C in all, on 1.45 nm², which makes 0.69 of the added species per nm². This is one patch of 1.5 nm² of one glass, whose sites differ from each other and from other patches'. It has strained small rings, and hollows about 5 Å deep. Its two silanols are a vicinal pair, with no hydrogen bond. One top Si is strongly flattened, and may be unusually reactive. The clean face is metastable, as a rearranged form of a slab of 95 atoms lies about 2.4 eV lower in r²SCAN+rVV10.", "definition": "A binding energy is the energy that takes one electron out of that atom's core shell, with the other electrons relaxed and the nuclei held, as in the main line of an X-ray photoelectron spectrum (XPS). It counts from the clean face's vacuum level, with the substrate's own lines held where they are on the clean face, as spectra are aligned in practice. A measured spectrum counts from the sample's Fermi level, and so lies several eV lower, so it's the distances between the lines here, the substrate's included, that compare with one. A shift is this line less the other, so that a positive one is a higher binding energy. Its initial-state part is the change in the depth of the shell's Kohn–Sham level without a hole, and its final-state part is the rest, which is negative where the hole is better screened. Satellites, multiplets and vibrations are left out.", "method": "Plane-wave PAW DFT in VASP 6.6.1, in r²SCAN, HSE06 and PBEsol, all on that one structure, with a cutoff of 450 eV, real-space projectors, Gaussian smearing of 0.05 eV, the Γ point, and the Coulomb kernel cut off across the vacuum. The PAW files are O, Si_GW, H and C. Each energy is the difference of two self-consistent total energies, with and without the hole (ΔSCF). The hole is spherical and has no spin, and the rest of the core is frozen. The runs have no spin. The electron leaves the slab. Our own classical correction turns the thin slab, with a hole in every cell, into a thick solid with one hole. It treats the hole as a charge in a layered dielectric (after Komsa and Pasquarello, Phys. Rev. Lett. 110, 095505, 2013), whose permittivity is the slab's own answer to a field in r²SCAN. With a hole the bands' fillings are held, with few or no empty bands, so VASP's warnings of too few bands and of their order are expected. The energy is minimised until a step gains under 3 meV, or for at most 16 steps (twice, if those still gain over 30), in PBEsol from the ground state's orbitals, and then in each other functional from the last one's. That aims at the state which grows out of the ground state, though where the hole pulls an empty level down, electrons can drift into it. Charges are Bader's, from critic2, and count the hole's own. They're only a rough guide to a shift, since a hole makes its atom's basin swell, and the border between two atoms of one element moves easily. So a species' gain of Bader electrons overstates what the hole draws from the slab, most of all where its atom is bonded to the surface. A bond here is a distance within about 0.4 Å of the sum of two covalent radii.", "scale": "The calculation gives only differences, so each functional is made to match one measured line of each element, which no shift depends on: C 1s at 290.84 eV in CH4 gas (as given by Wang and Chong, 2025); O 1s at 539.9 eV in H2O gas (as given by Ozaki et al., 2016); Si 2p3/2 at 107.1 eV in SiH4 gas (our estimate from the 107.3 eV that Ozaki et al., 2016 give for Si 2p, which we take for the doublet's centre).", "known_errors": "Our lab check was on OH, water and small molecules on oxides, half of them on TiO₂. r²SCAN missed 14 measured shifts between two lines of one element in one sample by 0.30 eV on average, or 11% of their mean size (HSE06 by 0.31 eV and PBEsol by 0.29 eV), and by 1.1 at most, and had the right sign in 14 of the 14 of 0.2 eV or more. It missed 4 distances between lines of unlike elements by 0.34 eV on average, or 0.16% (HSE06 by 0.26 eV and PBEsol by 0.53 eV), and by 0.5 at most. That met our own marks. It had no case like this one, with such a species on this sort of substrate, so these values' errors may be larger. On the molecules by which we chose the PAW files, r²SCAN's shifts differed on average from those of all-electron PySCF, whose whole core relaxes, by 0.05 eV for C (1%; 10 molecules; 0.03 eV in the final-state part alone), 0.03 eV for O (2%; 8 molecules; 0.05 eV in the final-state part alone) and 0.18 eV for Si (7%; 6 molecules; 0.11 eV in the final-state part alone). In tests on a few insulators and semiconductors, a line moved by 0.03 eV on average and 0.16 at most with the holes twice as far apart, at the same coverage (21 holes, in PBEsol); by 0.03 eV on average and 0.10 at most with a thicker slab (9 holes, in PBEsol); by 0.01 eV on average and 0.08 at most with a finer k-mesh (15 holes, in PBEsol); by 0.03 eV on average and 0.13 at most with a cutoff of 600 eV and exact projectors (9 holes, in r²SCAN). Between our thin slabs of one compound, the distance of the substrate's own lines from each other varies by up to about 0.4 eV (0.7 in SrTiO₃). No shift of a surface species from a free molecule was checked against measurements, and such a one also has the error of the face's vacuum level. The lines are for this coverage, and include the field of the species in the other cells. In three PBEsol tests outside metals, a quarter of the coverage moved a line by 0.14 to 0.37 eV, or 14 to 27% of the species' change to the vacuum level. A line also depends on its structure: bonds 0.02 Å shorter moved one molecule's Hf 4f by 0.22 eV.", "substrate": {"about": "Its own lines are of a hole on one atom near the clean slab's middle, which is only 5 Å under its outermost atoms, moved by their initial-state shifts to the mean of that element's atoms there.", "binding_energy_eV": {"Si 2p3/2": {"r²SCAN": 108.81, "HSE06": 108.85, "PBEsol": 108.57}, "O 1s": {"r²SCAN": 538.17, "HSE06": 538.16, "PBEsol": 538.18}}, "standard_deviation_of_those_atoms'_levels_in_r²SCAN_eV": {"Si": 0.18, "O": 0.16}, "electronic_permittivity_in_the_slab's_middle_in_r²SCAN": 2.3, "change_of_the_vacuum_level_from_the_clean_face's_in_r²SCAN_eV": -0.51}, "lines": [{"line": "C 1s", "atom": "C1", "which_is": "C in C6H10, bonded to 2 C, and to O of the surface", "atoms_like_it_with_itself": 1, "bond_lengths_ang": {"C": [1.34, 1.5], "surface O": [1.39]}, "height_over_the_clean_face's_outermost_heavy_atom_ang": -0.3, "binding_energy_eV": {"r²SCAN": 291.92, "HSE06": 292.04, "PBEsol": 291.94}, "shifts": [{"from": "free hexyne's C bonded to 2 C", "eV": {"r²SCAN": 2.11, "HSE06": 2.15, "PBEsol": 2.01}, "initial-state_part_in_r²SCAN_eV": 3.2, "final-state_part_in_r²SCAN_eV": -1.09}], "in_r²SCAN": {"bader_charge_without_and_with_the_hole_e": [0.39, -0.59], "species'_gain_of_bader_electrons_with_the_hole": 0.63, "correction_for_the_hole's_images_already_included_eV": 2.3}}, {"line": "C 1s", "atom": "C2", "which_is": "C in C6H10, bonded to 2 C, and to Si of the surface", "atoms_like_it_with_itself": 1, "bond_lengths_ang": {"C": [1.34, 1.51], "surface Si": [1.82]}, "height_over_the_clean_face's_outermost_heavy_atom_ang": 0.0, "binding_energy_eV": {"r²SCAN": 289.28, "HSE06": 289.39, "PBEsol": 289.46}, "shifts": [{"from": "free hexyne's C bonded to 2 C", "eV": {"r²SCAN": -0.53, "HSE06": -0.51, "PBEsol": -0.47}, "initial-state_part_in_r²SCAN_eV": 0.69, "final-state_part_in_r²SCAN_eV": -1.22}], "in_r²SCAN": {"bader_charge_without_and_with_the_hole_e": [-0.63, -1.47], "species'_gain_of_bader_electrons_with_the_hole": 0.31, "correction_for_the_hole's_images_already_included_eV": 2.3}}, {"line": "C 1s", "atom": "C3", "which_is": "C in C6H10, bonded to 2 H and 2 C", "atoms_like_it_with_itself": 2, "bond_lengths_ang": {"H": [1.08, 1.09], "C": [1.5, 1.53]}, "height_over_the_clean_face's_outermost_heavy_atom_ang": 0.5, "binding_energy_eV": {"r²SCAN": 290.6, "HSE06": 290.65, "PBEsol": 290.61}, "shifts": [{"from": "free hexyne's C bonded to 2 H and 2 C", "eV": {"r²SCAN": -0.69, "HSE06": -0.64, "PBEsol": -0.68}, "initial-state_part_in_r²SCAN_eV": 0.31, "final-state_part_in_r²SCAN_eV": -1.0}], "in_r²SCAN": {"bader_charge_without_and_with_the_hole_e": [0.05, -1.12], "species'_gain_of_bader_electrons_with_the_hole": 0.19, "range_of_the_like_atoms'_initial-state_shifts_from_this_one_eV": [0.0, 0.11], "correction_for_the_hole's_images_already_included_eV": 2.35}}, {"line": "C 1s", "atom": "C4", "which_is": "C in C6H10, bonded to 3 H and C", "atoms_like_it_with_itself": 2, "bond_lengths_ang": {"H": [1.09, 1.09, 1.09], "C": [1.53]}, "height_over_the_clean_face's_outermost_heavy_atom_ang": 0.6, "binding_energy_eV": {"r²SCAN": 290.44, "HSE06": 290.46, "PBEsol": 290.41}, "shifts": [{"from": "free hexyne's C bonded to 3 H and C", "eV": {"r²SCAN": -0.15, "HSE06": -0.15, "PBEsol": -0.2}, "initial-state_part_in_r²SCAN_eV": 0.68, "final-state_part_in_r²SCAN_eV": -0.83}], "in_r²SCAN": {"bader_charge_without_and_with_the_hole_e": [0.09, -1.1], "species'_gain_of_bader_electrons_with_the_hole": 0.12, "correction_for_the_hole's_images_already_included_eV": 2.36}}, {"line": "O 1s", "atom": "O5", "which_is": "surface O bonded to Si, and to C of the species", "atoms_like_it_with_itself": 1, "bond_lengths_ang": {"Si": [1.63], "species C": [1.39]}, "height_over_the_clean_face's_outermost_heavy_atom_ang": -1.6, "binding_energy_eV": {"r²SCAN": 538.18, "HSE06": 538.17, "PBEsol": 538.23}, "shifts": [{"from": "the substrate's own line", "eV": {"r²SCAN": 0.01, "HSE06": 0.01, "PBEsol": 0.06}, "initial-state_part_in_r²SCAN_eV": 0.42, "final-state_part_in_r²SCAN_eV": -0.41}], "in_r²SCAN": {"bader_charge_without_and_with_the_hole_e": [-1.42, -0.81], "correction_for_the_hole's_images_already_included_eV": 2.21}}, {"line": "Si 2p3/2", "atom": "Si6", "which_is": "surface Si bonded to 3 O, and to C of the species", "atoms_like_it_with_itself": 1, "bond_lengths_ang": {"O": [1.64, 1.64, 1.67], "species C": [1.82]}, "height_over_the_clean_face's_outermost_heavy_atom_ang": -1.2, "binding_energy_eV": {"r²SCAN": 108.06, "HSE06": 108.14, "PBEsol": 107.89}, "shifts": [{"from": "the substrate's own line", "eV": {"r²SCAN": -0.75, "HSE06": -0.71, "PBEsol": -0.68}, "initial-state_part_in_r²SCAN_eV": -0.49, "final-state_part_in_r²SCAN_eV": -0.26}], "in_r²SCAN": {"bader_charge_without_and_with_the_hole_e": [3.11, 2.94], "correction_for_the_hole's_images_already_included_eV": 2.21}}], "agreement_of_the_functionals": {"shifts_whose_sign_they_agree_on": 5, "shifts_whose_sign_they_disagree_on": 0, "other_shifts_within_0.1_eV_of_zero_in_one_or_more": 1, "their_mean_span": "0.07 eV, or 10% of the shifts' mean size"}, "clean_face's_top_atoms'_binding_energies_in_r²SCAN_eV": ["O bonded to H and Si, 0.3 Å deep: 538.64", "Si bonded to 4 O, 1.1 Å deep: 109.34", "O bonded to 2 Si, 1.6 Å deep: 537.91"], "structure": {"about": "In Å, with z along the outward normal. The atoms with lines are numbered, and the rest of the species and the slab's nearest atoms follow.", "cell_ang": [[12.048, 0.0, 0.0], [-0.184, 12.041, 0.0], [0.0, 0.0, 23.0]], "atoms": ["C1 0.00 0.00 0.00", "C2 -0.86 0.95 0.38", "C3 1.13 -0.50 0.85", "C4 2.31 0.47 0.89", "O5 -0.17 -0.58 -1.25", "Si6 -2.00 1.59 -0.88", "C -0.81 1.62 1.74", "C -0.26 3.05 1.70", "H 2.62 0.77 -0.11", "H 3.17 0.00 1.38", "H 2.06 1.37 1.44", "H 0.76 -0.66 1.86", "H 1.43 -1.48 0.51", "H -1.82 1.66 2.16", "H -0.21 1.03 2.43", "H 0.74 3.07 1.25", "H -0.20 3.47 2.70", "H -0.92 3.69 1.10", "Si 0.68 -0.84 -2.63", "O -1.02 2.02 -2.13", "O -2.62 3.04 -0.47", "O -3.37 0.64 -1.02", "H 0.71 -6.80 0.61", "O 1.18 -3.50 -0.34", "Si 2.46 -2.90 -1.23", "O 3.65 -1.87 -0.67", "O 3.95 0.28 -2.28", "O 1.48 0.51 -3.05", "O -0.32 -1.24 -3.84", "O 1.75 -2.04 -2.42", "Si -3.99 3.73 -0.96", "O -3.19 1.79 -3.63", "Si 4.74 -0.90 -1.50", "Si -4.97 0.92 -1.27", "O 1.16 -5.98 0.39", "Si -0.75 2.85 -3.49", "O -5.14 2.50 -0.76", "Si 2.99 0.98 -3.37", "O -6.13 -0.09 -0.64", "O -2.86 -0.83 -3.44", "O -1.19 -5.21 -0.46", "O -3.78 5.25 -0.35"]}, "run_times": ["the ground state of a slab in VASP, in PBEsol and then r²SCAN and then HSE06, with its answer to a field (111 atoms): 635 s on 16 vCPUs (AMD EPYC).", "a core hole of a slab in VASP, in PBEsol and then r²SCAN and then HSE06, 6 runs (111 atoms): 476 to 762 s each on 16 vCPUs (AMD EPYC, Intel Xeon)."]}